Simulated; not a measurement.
{"formula": "Cu2TiTe3", "space_group": "C2/m", "property": "point defect", "of": {"defect": "Mg on Cu's site", "site": ["Cu", "4i", 0.0456, 0, 0.1521]}, "method": {"name": "HSE06 supercell at one k-point, with the atoms held where r²SCAN left them after a search in PBEsol, and corrected for its size", "program": "VASP 6.6.1, with our DFT code for the band gap and the permittivities, our DFT code for the step to the valence-band top, and pydefect 0.10.1 for the correction", "known_error": "Twenty donors' levels were 0.13 eV from measured ones on average, but the eight deeper than 0.1 eV were 0.3 off and the worst 1.2; those tests had no host whose gap r²SCAN closes. Any check of this hybrid's levels against measurement, here or in the notes, used r²SCAN's step from the supercell's highest filled level to the valence-band top. None was repeated with the hybrid's own step, which is used here. That step is calculated in our DFT code, and is taken to be the same in VASP."}, "notes": ["Charges from +1 to −1 were calculated, in a supercell of 48 atoms whose images lie 10.8 Å apart. There, at one mean-value k-point, away from Γ, VASP relaxed eleven defect structures with PBEsol, and then, with r²SCAN, the best at each charge that the defect held. A relaxation stops, often at its first step in the second functional, once it is predicted to gain under 4 meV more in the first or 8 meV in the second, and that gain is counted. One that runs out of steps may have up to 50 meV left. The size correction (after Kumagai and Oba) uses a static permittivity of 14 to 35 by axis, from our DFT code's perturbation theory with r²SCAN. That functional gives this crystal next to no gap, so the permittivity is a rough one, from a coarse k-mesh that avoids the points of high symmetry. Of two sites it is on the one that is lowest at a charge of +1, by 0.06 eV in PBEsol. Its other charges were started only there, and on another site its levels may differ.", "The remaining notes are on the crystal's structure and ground state.", "r²SCAN puts Cu's and Ag's filled d levels too high, so such a compound's gap is typically 0.6 to 1.1 eV too narrow, and can close."], "caution": "Some of these results are doubtful; see the notes after them.", "structure": {"cell": {"a": 19.987, "b": 4.003, "c": 7.179, "beta": 97.69}, "sites": [["Cu", "4i", 0.0456, 0, 0.1521], ["Cu", "4i", 0.2852, 0, 0.575], ["Ti", "4i", 0.3537, 0, 0.9393], ["Te", "4i", 0.0859, 0, 0.8317], ["Te", "4i", 0.2481, 0, 0.2117], ["Te", "4i", 0.4158, 0, 0.6369]], "relaxed_in": "r²SCAN", "starting_structure": "a measured one from the Crystallography Open Database"}, "values": {"host_band_gap_eV": 0.4, "stable_charges": [0], "further_charges_may_be_stable": true, "transition_levels": []}, "ground_state": {"method": "r²SCAN", "program": "our DFT code", "energy_above_hull_meV_per_atom": 0, "magnetic_order": "none"}, "notes_on_the_results": {"notes": ["VASP then ran HSE06 on two of the defect's structures and on the perfect cell, with the atoms held. Those are the states that were stable in r²SCAN or might become so, and the hybrid hasn't tested any other charge. The valence-band top is the perfect cell's highest level, moved by HSE06's own step from its k-point to the true top, and the gap of 0.4 eV is HSE06's by our DFT code. Spin–orbit coupling is left out, and may narrow that gap by up to a few tenths of an eV. The step from the perfect cell's highest filled level to the valence-band top is 0.25 eV, by two HSE06 runs in our DFT code on r²SCAN's structures: the perfect supercell at its one k-point, and the crystal's own cell on a k-mesh. Having only one k-point shifts that level, usually downwards through the exact exchange, and counting the step from it cancels that error.", "The defect is neutral at every Fermi level, with no level found in the gap. No positive state was found to be stable in the gap (though the crossing (+1/0) lies only 0.05 eV inside the valence band). No negative state was found to be stable in the gap.", "Counting from the valence-band top, the study from r²SCAN's energies, in the same gap, has (+1/0) at 0.28 eV.", "At a charge of 0, with one unpaired electron and 78% of the atoms' spin on one Ti, it has 4 Te at 2.65 to 2.76 Å and 1 Cu at 2.79 Å, where Cu had 4 Te at 2.54 to 2.65 Å, 1 Cu at 2.65 Å and 2 Ti at 2.97 Å (of which 2 Ti are now 3.29 Å away), and lies 0.4 Å off the site.", "At a charge of −1 the extra electrons spread widely from each of the search's usual starting structures that settled in PBEsol, whose conduction band lies too low. A DX centre isn't ruled out.", "In our runs such a defect very seldom keeps an odd electron at every Fermi level, so another stable charge and its level may well have been missed. Only the nearest neighbours are listed, so longer bonds may be left out.", "The remaining notes are on the crystal's structure and ground state.", "Spin–orbit coupling takes the ground state's density of states at the Fermi level from 0.03 to 0.06 per eV per atom."]}, "run_times": {"this_property": ["Our DFT code, r²SCAN single point (12 atoms, 36 k-points): 7 s on 4 vCPUs (Intel Xeon 6975P-C).", "Our DFT code, HSE06 single point with band energies, 4 runs (12 atoms, 64 k-points): from 3.5 min (bands at 11 k-points) to 7.4 min (bands at 9 k-points) on 16 vCPUs, summing to 22 min.", "Our DFT code, HSE06 single point (12 atoms, 64 k-points): 2.6 min on 16 vCPUs (AMD EPYC).", "Our DFT code, r²SCAN single point with band energies (12 atoms, 80 k-points, bands at 4 k-points): 19 s on 4 vCPUs (AMD EPYC).", "Our DFT code, r²SCAN DFPT permittivity and Born charges with their ground state (12 atoms, 36 k-points): 3.2 min on 16 vCPUs (AMD EPYC).", "Our DFT code, r²SCAN DFPT Γ-point phonons with their ground state (12 atoms, 36 k-points): 15 min on 16 vCPUs (AMD EPYC).", "pydefect, finite-size charge corrections, 11 runs: 2 to 3 s each on 4 vCPUs, summing to 28 s.", "Our DFT code, HSE06 single point of the perfect supercell for the step to the valence-band top (48 atoms, 1 k-point): 25 s on 16 vCPUs (Intel Xeon).", "Our DFT code, HSE06 single point with band edges for the step to the valence-band top (12 atoms, 84 k-points): 23 s on 16 vCPUs (Intel Xeon).", "Its runs, timed or not, include those on the perfect crystal, and the semilocal search for the defect's structures."]}}